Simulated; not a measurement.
{"film": "amorphous GeSe₂", "gas": "NH₃", "method": "Plane-wave PAW DFT in VASP 6.6.1, at Γ, in fixed periodic cells with one neutral molecule or atom of the gas. The learned potential PET-MAD-S 1.6, with D3, proposed the sites and paths, and chose the optimiser's steps. Any structure here was then relaxed on r²SCAN+rVV10's own forces, with a cutoff of 400 eV and VASP's standard PAW datasets for most non-metals. Those settings also gave the vibrations, and leave multiple bonds such as N₂'s about 1% too long. Energies are single points at those structures, with more accurate datasets and a cutoff of 600 eV, in r²SCAN+rVV10, rev-vdW-DF2, PBE0-D3(BJ) and r²SCAN. The last lacks long-range dispersion, and any of them may prefer another site or path than the first's. Spin is assumed to be absent. Energies have no zero-point or thermal term, unless they say so.", "cells": "The film is modelled by 6 periodic cells, with no surface, which were chosen from 10 for a low energy and a wide gap. First a learned NEP potential quenched them from the melt at a median of about 0.5 K/ps under 0.3 GPa, and the learned PET-MAD-S 1.6 annealed those. r²SCAN, in an earlier build of our DFT code, then aged each by keeping whichever of over 100 local disturbances lowered it, and r²SCAN+rVV10 relaxed it to zero stress. This case tried 5 of them, with their atoms relaxed again in VASP.", "check_against_measurements": "This case has no verdict of its own. r²SCAN+rVV10's medians, with zero-point energy, were compared with measurements by marks that were set beforehand. For He, Ne, H₂, O₂, Ar and N₂ in plain, melt-quenched amorphous SiO₂ they're 0.07 eV from silica glass's heats of solution on average, and five bind too strongly. That passes the mark of 0.1 eV, but is 64% of their mean size, so it shows little more than that they're small. SiO₂ of ordinary density that was built by bond switching does the same.", "known_errors": "These are in r²SCAN+rVV10, with percentages of the values' mean size. A case's cells scatter by 0.12 eV (33%) on average, as a standard deviation, so a median of five is itself rough. In cells of 22 films, nearly all of light elements, eight k-points, relaxing at the final settings, or single points in a second code (our DFT code) each moved the value by at most 0.006 eV (under 2%) on average, as did eight copies of the cell with one molecule, in the learned potential. A harder search from another seed found a site more than 0.05 eV lower in 1 of 30 cells, by 0.38 eV (57% of that one).", "film_alone": {"atoms_in_a_cell": {"Ge": 34, "Se": 68}, "density_g_per_cm3": 4.17, "median_gap_at_Γ_eV": {"r²SCAN+rVV10": 1.17, "rev-vdW-DF2": 0.94, "PBE0-D3(BJ)": 2.36, "r²SCAN": 1.17}}, "definitions": "A cell's energy of solution is that of moving one molecule or atom from the vacuum to the lowest site found in that cell, and is negative where it binds. The gas has to stay whole, with no new covalent bond, though it may bind to a metal's ion, and H₂O, NH₃, HF and H₂ to any cation. The potential relaxed it from dozens of starts in each cell, and r²SCAN+rVV10 from the lowest few of those. A real film also has rare sites that cells so small lack, which could hold the first of a gas more tightly. The gas's vibrations are harmonic, with the film held. One whose force constant is negative or under 0.05 eV/Å² is listed as soft, and is raised to that wherever it's used. The film's strain energy is that of its atoms as they stand, with the gas taken away, minus the relaxed film's. Two of the film's atoms count as bonded up to 0.33 Å beyond their covalent radii's sum, but not a metal to a metal, Si or Ge, nor two cations that only share an edge. A bond is listed as broken or made only if their distance also changes by more than 0.5 Å.", "cells_with_a_value": 5, "free_gas_in_r²SCAN+rVV10": {"bonds_Å": [1.017, 1.017, 1.018], "wavenumbers_per_cm": [1030, 1650, 1650, 3460, 3580, 3580]}, "median_energy_of_solution_eV": {"r²SCAN+rVV10": -0.67, "rev-vdW-DF2": -0.64, "PBE0-D3(BJ)": -0.72, "r²SCAN": -0.45}, "methods_with_dispersion_agree": {"on_the_sign": true, "spread_eV": 0.08, "as_a_percent_of_r²SCAN+rVV10's": 12}, "r²SCAN+rVV10's_median_with_the_gas's_zero-point_energy_eV": -0.6, "by_cell": {"cell 1": {"energy_above_the_free_gas_eV": {"r²SCAN+rVV10": -0.67, "rev-vdW-DF2": -0.64, "PBE0-D3(BJ)": -0.66, "r²SCAN": -0.45}, "r²SCAN+rVV10": {"zero-point_energy_above_the_free_gas's_eV": 0.07, "gas's_wavenumbers_per_cm": ["soft", "soft", 110, 190, 370, 420, 1070, 1620, 1620, 3410, 3520, 3550], "gas's_bonds_Å": [1.019, 1.021, 1.021], "nearest_contacts_Å": "N···Se 2.71, H···Se 2.92, H···Se 2.94, H···Se 3.16, N···Ge 3.16, H···Se 3.23", "gas's_Bader_charge": 0.06, "from_its_centre_to_the_untouched_film's_nearest_atom_Å": 2.51, "film's_largest_move_Å": "Se 1.86", "film's_strain_energy_eV": 0.03, "film's_bonds_changed": "none", "gas's_atoms_from_its_centre_Å": "N 0.03 0.06 0.00; H 0.64 -0.68 -0.36; H -0.28 -0.23 0.93; H -0.80 0.10 -0.59", "film's_atoms_within_4_Å_of_that_centre": "Se 1.93 1.86 0.72; Ge 0.14 3.22 -0.12; Se -0.53 2.48 -2.30; Se -0.92 -3.38 0.48; Se -1.56 3.02 1.53; Se -3.21 2.01 0.13; Se 2.40 -2.79 -1.33"}}, "cell 2": {"energy_above_the_free_gas_eV": {"r²SCAN+rVV10": -1.08, "rev-vdW-DF2": -0.89, "PBE0-D3(BJ)": -1.22, "r²SCAN": -0.85}, "r²SCAN+rVV10": {"zero-point_energy_above_the_free_gas's_eV": 0.12, "gas's_wavenumbers_per_cm": [180, 240, 240, 440, 810, 840, 1270, 1560, 1570, 3190, 3260, 3300], "gas's_bonds_Å": [1.033, 1.033, 1.033], "nearest_contacts_Å": "N···Ge 1.99, H···Se 2.35, H···Se 2.36, H···Se 2.62, H···Se 3.00, H···Se 3.19", "gas's_Bader_charge": 0.11, "from_its_centre_to_the_untouched_film's_nearest_atom_Å": 2.79, "film's_largest_move_Å": "Ge 1.16", "film's_strain_energy_eV": 0.85, "film's_bonds_changed": {"broken": {"Ge–Se": 1}}, "gas's_atoms_from_its_centre_Å": "N 0.00 0.04 -0.05; H -0.94 -0.04 0.37; H 0.34 -0.90 -0.33; H 0.65 0.44 0.64", "film's_atoms_within_4_Å_of_that_centre": "Ge -0.11 1.21 -1.65; Se 2.01 2.22 1.36; Se 1.03 -2.52 -1.90; Se -1.92 0.24 -2.72; Se -0.31 3.29 -0.59; Se -0.79 0.26 3.35; Se 1.94 1.08 -2.78; Se -3.46 0.56 0.77; Se 2.59 -1.59 2.16; Se -0.85 -3.06 2.35; Ge 0.64 -1.64 3.57"}}, "cell 3": {"energy_above_the_free_gas_eV": {"r²SCAN+rVV10": -0.61, "rev-vdW-DF2": -0.41, "PBE0-D3(BJ)": -0.72, "r²SCAN": -0.4}, "r²SCAN+rVV10": {"zero-point_energy_above_the_free_gas's_eV": 0.12, "gas's_wavenumbers_per_cm": [160, 210, 250, 480, 760, 800, 1340, 1560, 1590, 3060, 3320, 3390], "gas's_bonds_Å": [1.028, 1.03, 1.042], "nearest_contacts_Å": "N···Ge 2.00, H···Se 2.27, H···Se 2.62, H···Se 2.65, H···Se 2.65, H···Se 2.90", "gas's_Bader_charge": 0.1, "from_its_centre_to_the_untouched_film's_nearest_atom_Å": 1.65, "film's_largest_move_Å": "Se 1.65", "film's_strain_energy_eV": 1.49, "film's_bonds_changed": {"broken": {"Ge–Se": 1}}, "gas's_atoms_from_its_centre_Å": "N -0.07 0.01 0.00; H 0.35 -0.02 -0.94; H 0.41 0.76 0.51; H 0.20 -0.88 0.46", "film's_atoms_within_4_Å_of_that_centre": "Ge -2.03 0.38 -0.16; Se -1.58 1.18 -2.32; Se 2.93 1.15 -0.11; Se 0.64 -2.88 1.45; Se 1.19 0.74 3.05; Se -2.50 1.76 1.70; Se -3.21 -1.61 0.17; Ge -1.56 -3.27 0.58; Ge 0.36 -1.48 3.37; Se 1.86 0.36 -3.39"}}, "cell 4": {"energy_above_the_free_gas_eV": {"r²SCAN+rVV10": -0.8, "rev-vdW-DF2": -0.8, "PBE0-D3(BJ)": -1.0, "r²SCAN": -0.57}, "r²SCAN+rVV10": {"zero-point_energy_above_the_free_gas's_eV": 0.11, "gas's_wavenumbers_per_cm": [140, 170, 210, 320, 670, 680, 1230, 1590, 1610, 3280, 3360, 3460], "gas's_bonds_Å": [1.024, 1.028, 1.029], "nearest_contacts_Å": "N···Ge 2.15, H···Se 2.44, H···Se 2.57, H···Se 2.93, H···Se 3.17, H···Se 3.23", "gas's_Bader_charge": 0.09, "from_its_centre_to_the_untouched_film's_nearest_atom_Å": 3.22, "film's_largest_move_Å": "Ge 1.27", "film's_strain_energy_eV": 0.74, "film's_bonds_changed": {"broken": {"Ge–Se": 3}, "made": {"Ge–Se": 1, "Se–Se": 1}}, "gas's_atoms_from_its_centre_Å": "N -0.03 0.04 0.04; H -0.67 -0.36 -0.65; H 0.69 0.57 -0.45; H 0.43 -0.74 0.53", "film's_atoms_within_4_Å_of_that_centre": "Ge -1.10 1.25 1.46; Se 1.01 2.14 2.36; Se -1.09 3.19 -0.37; Se 2.42 2.00 -1.43; Se 1.67 -2.15 2.28; Se -2.40 -2.52 -1.60"}}, "cell 5": {"energy_above_the_free_gas_eV": {"r²SCAN+rVV10": -0.55, "rev-vdW-DF2": -0.46, "PBE0-D3(BJ)": -0.57, "r²SCAN": -0.31}, "r²SCAN+rVV10": {"zero-point_energy_above_the_free_gas's_eV": 0.11, "gas's_wavenumbers_per_cm": [170, 210, 220, 310, 610, 640, 1250, 1570, 1600, 3290, 3400, 3460], "gas's_bonds_Å": [1.025, 1.026, 1.03], "nearest_contacts_Å": "N···Ge 2.25, H···Se 2.53, H···Se 2.67, H···Se 2.76, H···Se 2.78, H···Ge 2.99", "gas's_Bader_charge": 0.07, "from_its_centre_to_the_untouched_film's_nearest_atom_Å": 2.62, "film's_largest_move_Å": "Ge 0.54", "film's_strain_energy_eV": 0.57, "film's_bonds_changed": "none", "gas's_atoms_from_its_centre_Å": "N 0.01 -0.03 0.06; H -0.78 -0.39 -0.48; H -0.13 0.99 0.13; H 0.83 -0.21 -0.53", "film's_atoms_within_4_Å_of_that_centre": "Ge 0.00 -1.11 2.04; Se -2.26 -0.29 1.88; Se 0.49 -2.97 0.59; Se 2.01 -0.98 -2.63; Se 2.04 -0.04 2.86; Se 2.57 2.36 -0.56; Ge 2.34 2.07 1.81; Se -0.85 3.54 -0.18; Se -1.82 -1.45 -2.81; Se -0.21 2.19 -3.18; Ge 3.59 0.33 -1.53"}}}, "notes_on_the_results": {"doubts": ["At cell 1's lowest site, the film has settled 0.18 eV below its first form, even with the gas taken out, so that energy counts from the settled film."]}, "run_times": ["r²SCAN+rVV10 relaxation and vibrations of the free gas, in VASP (4 atoms): 650 s on 16 vCPUs (Intel Xeon).", "single points in r²SCAN+rVV10, then rev-vdW-DF2, then r²SCAN, then PBE0-D3(BJ), in VASP, 17 runs (4 to 106 atoms): 165 to 10,593 s each on 16 vCPUs (AMD EPYC, Intel Xeon).", "r²SCAN+rVV10 relaxation of the film alone, in VASP, 15 runs (102 atoms): 784 to 4,254 s each on 16 vCPUs (AMD EPYC, Intel Xeon).", "the search for sites and paths with the learned potential PET-MAD-S 1.6, 5 runs (106 atoms): 2,532 to 10,750 s each on 16 vCPUs (AMD EPYC, Intel Xeon).", "r²SCAN+rVV10 relaxation of the gas at a site, in VASP, 17 runs (106 atoms): 613 to 3,569 s each on 16 vCPUs (AMD EPYC, Intel Xeon).", "r²SCAN+rVV10 search for the saddle at a top, in VASP, 62 runs (106 atoms): 915 to 16,149 s each on 16 vCPUs (AMD EPYC, Intel Xeon).", "r²SCAN+rVV10 relaxations from both sides of the highest top, in VASP, 5 runs (106 atoms): 3,419 to 8,256 s each on 16 vCPUs (AMD EPYC, Intel Xeon).", "single points in r²SCAN+rVV10, in VASP, 10 runs (102 atoms): 674 to 1,862 s each on 16 vCPUs (AMD EPYC, Intel Xeon).", "r²SCAN+rVV10 vibrations of the gas in the held film, in VASP, 10 runs (106 atoms): 3,450 to 7,547 s each on 16 vCPUs (AMD EPYC, Intel Xeon)."]}